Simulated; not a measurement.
{"formula": "SiC", "space_group": "P6_3mc", "property": "point defect", "of": {"defect": "Sr on Si's site", "site": ["Si", "2a", 0, 0, 0]}, "method": {"name": "DD-RSH-CAM supercell at one k-point, with the atoms relaxed from where r²SCAN left them after a search in PBEsol, and corrected for its size, with r²SCAN's changes of energy in a larger supercell of 184 atoms", "program": "VASP 6.6.1, with our DFT code for the band gap and the permittivities, and pydefect 0.10.1 for the correction", "known_error": "This sort of defect wasn't checked systematically, but donors' levels deeper than 0.1 eV were 0.4 eV from measured ones on average, and anion vacancies' 0.2 eV; those tests had no larger supercell and no relaxation in the hybrid. This method failed a later check on impurities of many sorts, though it would have passed without the cases in Ge. It missed 6 of 24 measured levels, and we allowed at most a fifth. With each missed one put at a band edge, it was off by 19% of the gap on average, and a guess of mid-gap by 28%. That leaves out 82 more, which it hadn't settled or hadn't been run for. Of the 17 in hosts other than Ge it missed 3, and was off by 14%, against that guess's 25%."}, "notes": ["Each charge's spin was chosen at a k-point that splits degenerate levels, and in PBEsol unless another came close there, so a higher one may be the true one. Only the nearest neighbours are listed, so longer bonds may be left out. An element's sites are numbered in the order in which the structure lists them.", "The remaining notes are on the crystal's structure and ground state.", "A crystal with this formula and space group has been made, but this one began from another, predicted structure, and needn't have the same arrangement of atoms.", "The gap in r²SCAN is typically 20 to 30% too narrow, by our tests."], "structure": {"cell": {"a": 3.078, "c": 10.076}, "sites": [["Si", "2a", 0, 0, 0], ["Si", "2b", "1/3", "2/3", 0.2501], ["C", "2a", 0, 0, 0.1874], ["C", "2b", "1/3", "2/3", 0.4381]], "relaxed_in": "r²SCAN", "starting_structure": "a calculated one from the Alexandria database"}, "values": {"host_band_gap_eV": 3.36, "stable_charges": [2, 1, 0, -1, -2], "transition_levels": [{"charges": "+2/+1", "above_valence_band_eV": 0.55, "below_conduction_band_eV": 2.81}, {"charges": "+1/0", "above_valence_band_eV": 1.01, "below_conduction_band_eV": 2.35}, {"charges": "0/-1", "above_valence_band_eV": 1.41, "below_conduction_band_eV": 1.95}, {"charges": "-1/-2", "above_valence_band_eV": 2.02, "below_conduction_band_eV": 1.34}], "capture_of_a_carrier": {"charge_before": 0, "captures": "electron", "zero_phonon_line_eV": 1.95, "relaxation_energy_eV": 0.39, "mean_phonon_energy_meV": 68, "huang_rhys_factor": 5.6, "classical_barrier_to_nonradiative_capture_eV": 1.59, "emission_peak_if_radiative_eV": 1.57, "emission_width_at_300_K_eV": 0.41}}, "ground_state": {"method": "r²SCAN", "program": "our DFT code", "energy_above_hull_meV_per_atom": 0, "magnetic_order": "none"}, "notes_on_the_results": {"notes": ["Charges from +2 to −2 were calculated, in a supercell of 96 atoms whose images lie 10.1 Å apart. There, at one mean-value k-point, away from Γ, VASP relaxed 51 defect structures with PBEsol, and then, with r²SCAN, the best at each charge that the defect held. A relaxation stops, often at its first step in the second functional, once it is predicted to gain under 4 meV more in the first or 8 meV in the second, and that gain is counted. One that runs out of steps may have up to 50 meV left. The size correction (after Kumagai and Oba) uses a static permittivity of 9.8 to 10.4 by axis. Each of two sites of Si had its own search through the charges. The numbers here are for the site Si1, on which the defect costs least in r²SCAN, to within 0.05 eV, at a charge of 0.", "VASP then relaxed the perfect cell and six of the defect's structures in DD-RSH-CAM, on the same lattice. The perfect cell's atoms hardly moved. The valence-band top is the perfect cell's highest level, moved by r²SCAN's step from its k-point to the true top, and the gap of 3.4 eV is DD-RSH-CAM's by our DFT code. DD-RSH-CAM's share of exact exchange falls from 100% at short range to 15% at long range, which is the inverse of the crystal's electronic permittivity, and is half way between at 0.3 Å.", "With r²SCAN, VASP also relaxed the states that are stable or nearly so in a larger supercell, of 184 atoms whose images lie 13.0 Å apart, and corrected them likewise. That changed their energies by −0.11 eV at +2, −0.08 eV at +1, −0.09 eV at 0, −0.17 eV at −1 and −0.26 eV at −2. DD-RSH-CAM wasn't run in that cell, and its energies at those charges are given the same changes.", "As the Fermi level rises through the gap, the defect's charge goes from +2 to +1, then 0, then −1, then −2. (+2/+1) lies 0.55 eV above the valence-band top and 2.81 eV below the conduction-band bottom. (+1/0) lies 1.01 eV above the valence-band top and 2.35 eV below the conduction-band bottom. (0/−1) lies 1.41 eV above the valence-band top and 1.95 eV below the conduction-band bottom. (−1/−2) lies 2.02 eV above the valence-band top and 1.34 eV below the conduction-band bottom.", "Counting from the valence-band top, the study from r²SCAN's energies, in HSE06's gap of 3.1 eV, has (+2/+1) at 0.49 eV; (+1/0) at 1.00 eV; (0/−1) at 1.45 eV; (−1/−2) at 1.94 eV. That puts (+2/+1) 2.65 eV, (+1/0) 2.14 eV, (0/−1) 1.69 eV and (−1/−2) 1.20 eV below HSE06's conduction-band bottom. Not all of that study's levels are settled.", "At a charge of −2, it has 4 C at 2.32 to 2.35 Å, where Si had 4 C at 1.88 Å. At a charge of −1, with one unpaired electron and 57% of the atoms' spin on one C, it has 4 C at 2.30 to 2.35 Å, where Si had 4 C at 1.88 Å. At a charge of 0, with two unpaired electrons and 71% of the atoms' spin on three C and one Sr, it has 4 C at 2.31 to 2.38 Å, where Si had 4 C at 1.88 Å. At a charge of +1, with three unpaired electrons and 70% of the atoms' spin on four C and one Sr, it has 4 C at 2.32 to 2.38 Å, where Si had 4 C at 1.88 Å. At a charge of +2, with four unpaired electrons and 69% of the atoms' spin on four C and one Sr, it has 4 C at 2.34 to 2.37 Å, where Si had 4 C at 1.88 Å.", "The defect's own relaxation in DD-RSH-CAM gained 0.01 eV at +2, 0.01 eV at +1, 0.01 eV at 0, 0.01 eV at −1 and 0.00 eV at −2.", "At a charge of 0 the defect can capture an electron from the conduction-band bottom, which frees 1.95 eV. The atoms then move, by 2.0 amu^½ Å in mass-weighted distance, and give 0.39 eV to phonons, so the emission peaks at 1.57 eV. Of that relaxation, 0.09 eV is the correction for the cell's size, mostly for the ions' polarisation beyond it. The motion and its forces are only those within the cell. By the forces that set off that motion, the phonons' mean energy is 68 meV, and so the Huang–Rhys factor is 5.6. That makes the band 0.38 eV wide at half its height in the cold, and 0.41 eV at 300 K. The two states' parabolas cross 1.6 eV up, which is the classical barrier to capture without light. Any error in DD-RSH-CAM's gap passes into these energies. Stiff modes rule the phonons' mean energy, so the Huang–Rhys factor is a lower bound. This hybrid's light wasn't checked against measurement.", "The levels on the other site are only for information, and are from r²SCAN's energies in the first supercell, counted from HSE06's valence-band top. On Si2 it costs 0.44 eV more in mid-gap, and has (+2/+1) at 0.62 eV; (+1/0) at 1.12 eV; (0/−1) at 1.58 eV; (−1/−2) at 2.30 eV.", "The functionals r²SCAN, HSE06 and DD-RSH-CAM agree that this defect can turn positive (a donor level) or negative (an acceptor level), and that it is stable at a charge of +2, +1, 0, −1 and −2. A level counts here however deep it is, and needn't dope the crystal. Further charges may be stable in r²SCAN. Of the levels that can be compared, (0/−1) differs most: r²SCAN, HSE06 and DD-RSH-CAM put it 46%, 38% and 42% of the way up their gaps, and differ by 8% of the gap. Levels that aren't settled in r²SCAN are left out of this comparison, and the functionals may differ more on those. These results aren't independent: each hybrid starts from r²SCAN's structures and spins and tries no other charge, and r²SCAN takes HSE06's band edges.", "Across a series of dopants on Si's site in this crystal, r²SCAN, HSE06 and DD-RSH-CAM agree on the trend of the levels that all three give as values. Among 8 dopants, 39 pairs of those levels have the same charges and lie at least 5% of the gap apart in some functional, and all three put 39 of these pairs in the same order. That leaves out any level that one of them doesn't settle, on which they may agree less. On whether a dopant can turn positive, negative, both or neither anywhere in the gap, they agree for 6 of the 8 whose stable charges all three give."]}, "run_times": {"this_property": ["Our DFT code, r²SCAN DFPT permittivity and Born charges with their ground state (8 atoms, 192 k-points, further k-points of its own for the field's response): 10 s on 4 vCPUs (AMD EPYC).", "Our DFT code, RPA@r²SCAN dielectric matrix at one q-point with its ground state (8 atoms, 9 k-points, 742 empty bands, 150 eV screening cutoff): 9 s on 4 vCPUs (AMD EPYC).", "Our DFT code, DD-RSH-CAM single point (8 atoms, 192 k-points): 10 s on 16 vCPUs (AMD EPYC).", "Our DFT code, DD-RSH-CAM's screened stand-in single point with band energies (8 atoms, 192 k-points, bands at 2 k-points): 21 s on 16 vCPUs (AMD EPYC).", "Our DFT code, r²SCAN single point (8 atoms, 192 k-points): 10 s on 4 vCPUs (Intel Xeon).", "Our DFT code, HSE06 single point with band energies (8 atoms, 192 k-points, bands at 2 k-points): 10 s on 16 vCPUs (Intel Xeon).", "Our DFT code, r²SCAN single point with band energies (8 atoms, 300 k-points, bands at 4 k-points): 7 s on 4 vCPUs (Intel Xeon).", "Our DFT code, r²SCAN DFPT Γ-point phonons, permittivity and Born charges with their ground state (8 atoms, 192 k-points, further k-points of its own for the field's response): 13 s on 16 vCPUs (Intel Xeon).", "pydefect, finite-size charge corrections, 67 runs: 1 to 9 s each on 4 vCPUs (AMD EPYC), summing to 2.9 min.", "Its runs, timed or not, include those on the perfect crystal, and the semilocal search for the defect's structures."]}}